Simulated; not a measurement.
{"step": "CH2CH* → CH2C* + H*", "face": "IrSi(011)", "about": "Part of a network of reactions for the thermal atomic layer deposition of IrSi on itself. The slab was cut from the crystal at rev-vdW-DF2's lattice (a = 5.556, b = 3.295, c = 6.265 Å), and is 7.4 Å thick, with its lowest 50% of atoms held and Si outermost. In rev-vdW-DF2 it had the lowest surface energy, by only 1 to 3%, of 38 endings of 9 low-index faces that aren't polar, each in its smallest cell, at chemical potentials midway between those of the film's equilibria with its two neighbouring solids. In rev-vdW-DF2's tests of this slab with Cl, CO and an adatom, a finer k-mesh than the energies' moved an energy of adsorption by up to 0.03 eV (1.6%), and more held layers by 0.07 eV (4.1%), where the percentages are of those energies' mean size.", "method": "Plane-wave PAW DFT in our DFT code. rev-vdW-DF2 made the structures and vibrations, from starts that learned potentials proposed, and r²SCAN+rVV10, optB88-vdW and RPBE are single points on those structures. optB88-vdW is close kin to rev-vdW-DF2, so their agreement shows little, and RPBE has no dispersion, so it binds large fragments too weakly. A star marks what is adsorbed. Each fragment is alone in its cell on a clean face, where a film that grows is crowded and rough. Energies are electronic, with no zero-point energy unless they say so. The slab is Ir48Si48, with its lowest 48 atoms held, in a cell of 1.57 nm² by 25 Å, with a dipole correction. Its k-mesh is 2×2 shifted for structures and 2×2 shifted for energies, which are extrapolated from a Gaussian smearing of 0.2 eV. Each energy had a search for lower electronic states. rev-vdW-DF2's also tested for a magnet, and the other methods have spin only where it found one. Wavenumbers are with the slab held still, so by the reduced mass the stretch of a bond to one of its atoms is too low, by up to about half where that atom is much the lighter. Reactants and products are each at their lowest found, and apart, from runs that aren't among those timed here. Atoms count as bonded within 1.22 times the sum of their covalent radii plus 0.1 Å, and hollows of different stacking aren't told apart.", "search": "The learned potential PET-MAD began 18 scans and 40 guesses with the bonds half made, and refined the lowest, which it also tried at 24 other places. Another learned potential climbed from 32 copies of the lowest tops. DFT tried 4 of the lowest paths, and a lower one may exist. Moves between sites and conformers are taken to be faster than the step. One calculator jumped between all these structures, which is the likely cause of any warning on its trajectory's energy.", "known_errors": ["Against 15 barriers of small molecules on Ru, Rh, Ir and NiAl, derived from measurements (three are those of functionals that match molecular beams, one of them RPBE), the mean absolute error was 0.41 eV (46% of the mean size) in rev-vdW-DF2, 0.50 (55%) in r²SCAN+rVV10, 0.35 (39%) in optB88-vdW and 0.16 (18%) in RPBE. On average rev-vdW-DF2 put the 7 from the gas 0.56 eV (77%) too low, the 5 splittings on the surface 0.29 eV (31%) too low and the 3 recombinations 0.28 eV (22%) too high. In rev-vdW-DF2, 29 differences between them of over 0.2 eV (0.87 on average) were 58% off, and 86% had the right sign. So rev-vdW-DF2 missed our pass mark (0.2 eV and 25%, with differences under 50% off and 85% right in sign). RPBE met it. Trends between faces are barely tested. No measured case had a halogen, a precursor or a large ligand, or was on Mo or a silicide.", "A random 162 steps were searched again on PET-MAD alone, about three times as hard and from another seed. In rev-vdW-DF2 its top was over 0.1 eV lower (about 14% of a typical barrier) in 24, and that much higher in 11. Only 10 of the lower ones were converged saddles that lead to the products, and those were at most 0.5 eV lower.", "As a test of the program alone, VASP made r²SCAN+rVV10 single points on the same structures for 1099 steps of smaller fragments without spin. Its barriers differed from our DFT code's by a mean 0.004 eV (0.6% of their mean size), and by at most 0.03."], "outcome": "The top is a saddle that was converged on DFT's forces, with a negative curvature along its mode. DFT relaxations from its two sides gave the structures before and after it. Those could stop at 0.05 eV/Å, so either may be a shelf and no true minimum.", "top_above_the_reactants_eV": {"rev-vdW-DF2": 1.34, "r²SCAN+rVV10": 1.46, "optB88-vdW": 1.36, "RPBE": 1.47, "range": "0.13 eV, 9% of their mean size (0.12 eV without RPBE)"}, "reaction_energy_eV": {"rev-vdW-DF2": 0.42, "r²SCAN+rVV10": 0.52, "optB88-vdW": 0.41, "RPBE": 0.43, "range": "0.11 eV, 25% of their mean size (0.11 eV without RPBE)", "signs": "agree"}, "rates": {"about": "By transition-state theory, at kT/h over the highest in free energy of the top and the two sides, with no tunnelling, diffusion or count of equivalent paths. Where two fragments meet, a constant is per site, and is to be multiplied by both coverages. The adsorbate's atoms vibrate harmonically on a rigid slab, with imaginary modes and those under 50 cm⁻¹ raised to that, which understates the entropy of what is loosely bound.", "°C": [200, 300, 400], "forward": {"rev-vdW-DF2_zero_point_change_to_the_top_eV": -0.15, "rev-vdW-DF2_prefactor_over_the_top_at_300_°C_per_s": "1.5e+13", "log10_rate_constant_per_s": {"rev-vdW-DF2": [0.3, 2.7, 4.3], "r²SCAN+rVV10": [-1.0, 1.6, 3.4], "optB88-vdW": [0.1, 2.5, 4.1], "RPBE": [-1.0, 1.6, 3.4], "range": [1.3, 1.1, 0.9], "range_without_RPBE": [1.3, 1.1, 0.9]}}, "backward": {"rev-vdW-DF2_zero_point_change_to_the_top_eV": -0.03, "rev-vdW-DF2_prefactor_over_the_top_at_300_°C_per_s": "1.0e+13", "log10_rate_constant_per_s": {"rev-vdW-DF2": [3.5, 5.2, 6.4], "r²SCAN+rVV10": [3.2, 5.0, 6.2], "optB88-vdW": [3.2, 4.9, 6.2], "RPBE": [2.3, 4.2, 5.5], "range": [1.2, 1.0, 0.9], "range_without_RPBE": [0.3, 0.3, 0.2]}}}, "in_rev-vdW-DF2": {"apart": {"CH2CH*": "C to 1 Ir and 1 Si; C to 1 Si", "CH2C*": "C to 2 Ir and 1 Si; C to 1 Si", "H*": "H to 1 Ir"}, "along_the_path": {"before": {"eV_against_the_top_on_the_structures_mesh": -0.78, "parting_C1–H2_Å": 1.1, "bonded": "C to 1 Ir and 1 Si; C to 1 Ir"}, "top": {"eV_against_the_top_on_the_structures_mesh": 0.0, "parting_C1–H2_Å": 1.55, "bonded": "C to 2 Ir and 1 Si; H to 1 Ir; C to 1 Ir"}, "after": {"eV_against_the_top_on_the_structures_mesh": -0.51, "parting_C1–H2_Å": 2.47, "bonded": "C to 2 Ir and 1 Si; H to 2 Ir; C to 1 Ir"}}, "at_the_top": {"bonds_to_the_slab_Å": {"C1–Si(s)": [1.83], "C1–Ir(s)": [2.22, 2.23], "H2–Ir(s)": [1.67], "C3–Ir(s)": [2.31]}, "own_bonds_Å": {"C1–C3": 1.4, "C3–H4": 1.09, "C3–H5": 1.09}, "bader_charge_e": -0.86, "bader_charges_e": {"C1": -0.92, "H2": 0.02, "C3": -0.07, "H4": 0.05, "H5": 0.06}, "work_function_eV": {"clean": 4.95, "with_it": 4.72}, "d_band_centre_of_the_bonded_atoms_when_clean_eV": -2.11, "largest_move_of_a_slab_atom_Å": 0.45, "wavenumbers_cm-1": "778i 209 242 344 450 485 573 692 884 995 1293 1432 1876 3011 3092", "structure_Å": "C1 0.00 0.00 1.00; H2 -1.33 -0.80 0.92; C3 -0.35 1.19 1.64; H4 -1.40 1.49 1.71; H5 0.31 1.61 2.40; Ir(s) -1.04 -0.95 -0.71; Ir(s) 0.50 1.60 -0.47; Si(s) 1.51 -0.79 0.32"}}, "run_times": ["a search for a fragment's poses with the learned potential PET-MAD (101 atoms): 170 s on 16 vCPUs (Intel Xeon).", "a search for a step's saddles with the learned potential PET-MAD (101 atoms): 639 s on 16 vCPUs (AMD EPYC).", "rev-vdW-DF2 search for a saddle and its ends in our DFT code, with the learned potential PET-MAD choosing the steps, 2 runs (101 atoms): 805 to 869 s each on 16 vCPUs (AMD EPYC).", "rev-vdW-DF2 relaxation of a slab in our DFT code (96 atoms): 55 s on 16 vCPUs (AMD EPYC).", "rev-vdW-DF2 single point on a slab in our DFT code, with a search for lower electronic states, 3 runs (96 to 101 atoms): 29 to 325 s each on 16 vCPUs (AMD EPYC).", "r²SCAN+rVV10 single point on a slab in our DFT code, with a search for lower electronic states, 2 runs (96 to 101 atoms): 116 to 315 s each on 16 vCPUs (AMD EPYC, Intel Xeon).", "optB88-vdW single point on a slab in our DFT code, with a search for lower electronic states, 2 runs (96 to 101 atoms): 31 to 76 s each on 16 vCPUs (AMD EPYC).", "RPBE single point on a slab in our DFT code, with a search for lower electronic states, 2 runs (96 to 101 atoms): 21 to 69 s each on 16 vCPUs (AMD EPYC, Intel Xeon).", "searches for saddles and their ends with a learned potential, and not DFT (101 atoms): 27 s on one shared H100.", "rev-vdW-DF2 force constants of an adsorbate by finite differences in our DFT code (101 atoms): 529 s on 16 vCPUs (AMD EPYC)."]}